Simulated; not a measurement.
{"formula": "VRuRhGa", "space_group": "F-43m", "property": "magnetic ground state among collinear orders", "method": {"name": "r²SCAN", "program": "dft", "known_error": "On metals of V to Ni other than oxides and halides in our tests, it told rightly whether a magnet has a net moment or is an antiferromagnet in 82 of 96, made strong magnets' net moments 14% too large on average, and gave moments to 13 of 22 that have no magnetic order. Its competing phases and elements may have used any of our builds. Put on one zero, their energies agreed within 0.13 meV per atom in nine of ten, but about one magnetic run in fifty ended in another state."}, "notes": ["The moments are spins alone, and a site's is that within a sphere whose radius is about 0.4 of its atom's shortest bond.", "The polarisation is averaged over about 0.1 eV.", "Moments that are too large can reverse the polarisation's sign, as they do in iron.", "In our tests r²SCAN made most magnetic metals' net moments too large, a few by over half. A weak moment can be several times too large, and even a large one may not be real."], "caution": "Some of these results are doubtful; see the notes after them.", "structure": {"cell": {"a": 5.994}, "sites": [["V", "4a", 0, 0, 0], ["Ru", "4c", 0.25, 0.25, 0.25], ["Rh", "4d", 0.75, 0.75, 0.75], ["Ga", "4b", 0.5, 0.5, 0.5]], "relaxed_in": "r²SCAN", "starting_structure": "a calculated one from the Alexandria database"}, "values": {"magnetic_order": "ferromagnetic", "kind_of_order_is_decided_in_this_method": true, "net_moment_μB_per_formula_unit": 1.0, "magnetisation_T": 0.22, "site_moments_μB": {"V": 0.99, "Ru": -0.14, "Rh": 0.08}, "spin_polarisation_at_fermi_level_percent": 94, "list_of_orders": [{"order": "parallel spins", "energy_meV_per_magnetic_atom": 0}, {"order": "spins opposed in 2/3 of the V–V pairs at 4.24 Å and 1/3 at 5.99 Å", "energy_meV_per_magnetic_atom": 6.5}, {"order": "spins opposed in 2/3 of the V–V pairs at 4.24 Å and none at 5.99 Å", "energy_meV_per_magnetic_atom": 12.1}, {"order": "spins opposed in half of the V–V pairs at 4.24 Å and all at 5.99 Å", "energy_meV_per_magnetic_atom": 23}]}, "ground_state": {"method": "r²SCAN", "program": "dft", "energy_above_hull_meV_per_atom": 49}, "notes_on_the_results": {"notes": ["By their coarse meshes of k-points, the list's energies can be several meV off.", "This is the lowest state found from five collinear starts. The list's distances and energies, per V, are from rougher runs with fewer k-points, on the structure relaxed from parallel spins. With the two compared states relaxed and with the full k-points, the best other state of short period (spins opposed in 2/3 of the pairs at 4.24 Å and none at 5.99 Å) lies 11.2 meV per V higher. An order that turns over less often, as with two layers up and two down, or unevenly, as with one spin in four, lies closer to parallel spins, at +5.2 meV per V with the full k-points, but isn't counted as the best other state. The list leaves out the state without moments, which lies at +117."]}}